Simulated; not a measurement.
{"formula": "Ce7Ni3", "space_group": "P6_3mc", "property": "magnetic ground state among collinear orders", "method": {"name": "r²SCAN", "program": "dft", "known_error": "On compounds of Ce, Yb and the actinides in our tests, it told rightly whether a magnet has a net moment or is an antiferromagnet in 29 of 41, and gave moments to 30 of 43 that have no magnetic order. Its competing phases and elements may have used any of our builds. Put on one zero, their energies agreed within 0.13 meV per atom in nine of ten, but about one magnetic run in fifty ended in another state."}, "notes": ["The moments are spins alone, and a site's is that within a sphere whose radius is about 0.4 of its atom's shortest bond.", "A label such as Ce1 counts that element's sites, in the structure's order.", "r²SCAN leaves the 4f electron of trivalent Ce at the Fermi level, which can make an insulator a metal. A partly filled 4f shell has several states in r²SCAN, and a calculation can end in one that is up to 0.1 eV per atom above the lowest.", "r²SCAN can give a metal moments that are too large, or that the real one lacks, and can choose the wrong order.", "The moment on Ce is the spin alone, without the orbital moment, which opposes the spin and is usually larger."], "caution": "Some of these results are doubtful; see the notes after them.", "structure": {"cell": {"a": 9.641, "c": 6.128}, "sites": [["Ce", "2b", "1/3", "2/3", 0], ["Ce", "6c", 0.1269, 0.8731, 0.2053], ["Ce", "6c", 0.4585, 0.5415, 0.4918], ["Ni", "6c", 0.1865, 0.8135, 0.7433]], "relaxed_in": "r²SCAN", "starting_structure": "a calculated one from the Materials Project"}, "values": {"magnetic_order": "antiferromagnetic", "kind_of_order_is_decided_in_this_method": false, "net_moment_μB_per_formula_unit": 0.0, "site_moments_μB": {"Ce1": [0.9, -0.9], "Ce2": [0.84, -0.84], "Ce3": [0.74, -0.74]}, "list_of_orders": [{"order": "the ground state's order (spins opposed in all of the Ce3–Ce3 pairs at 3.33 Å, none of the Ce2–Ce3 pairs at 3.46 Å, none of the Ce2–Ce2 pairs at 3.69 Å and all at 3.73 Å)", "energy_meV_per_magnetic_atom": -13.4}, {"order": "spins opposed in all of the Ce3–Ce3 pairs at 3.33 Å, 1/3 of the Ce2–Ce3 pairs at 3.46 Å, 2/3 of the Ce2–Ce2 pairs at 3.69 Å and 1/3 at 3.73 Å", "energy_meV_per_magnetic_atom": -12.6}, {"order": "spins opposed in all of the Ce3–Ce3 pairs at 3.33 Å, 1/6 of the Ce2–Ce3 pairs at 3.46 Å, 1/3 of the Ce2–Ce2 pairs at 3.69 Å and 2/3 at 3.73 Å", "energy_meV_per_magnetic_atom": -12.1}, {"order": "parallel spins", "energy_meV_per_magnetic_atom": 0}]}, "measured": ["The measured magnetic order of its Ce atoms is antiferromagnetic, down to 0.35 K, by AC magnetic susceptibility, on a polycrystal (Umeo, thesis, 1996).", "A real order can be non-collinear, or repeat over a longer distance than any of the few arrangements that are calculated."], "ground_state": {"method": "r²SCAN", "program": "dft", "energy_above_hull_meV_per_atom": 96}, "notes_on_the_results": {"notes": ["By their coarse meshes of k-points, the list's energies can be several meV off.", "The magnetic order is undecided, since the lowest states are too close to rank with confidence. One of them has a net moment of 0.9 μB per formula unit, and the values are for another. Spins are opposed in all of the Ce3–Ce3 pairs at 3.36 Å and in all of the Ce1–Ce3 pairs at 3.48 Å.", "This is the lowest state found from 74 collinear starts. The list's distances and energies, per Ce, are from rougher runs with fewer k-points, on the structure relaxed from parallel spins. With the two compared states relaxed and with the full k-points, this state lies 13.8 meV per Ce below parallel spins. The list leaves out further states, from −10.9 up."]}}